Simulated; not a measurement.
{"formula": "C6H11Cl5OZr", "space_group": "P-1", "property": "spin–orbit splittings at the band edges", "method": {"name": "r²SCAN with spin–orbit coupling", "program": "dft", "known_error": "In our tests on 11 semiconductors with no atom heavier than tellurium, r²SCAN's split-off energies were typically 5% under the measured ones (in Carrier and Wei, arXiv:cond-mat/0403409), while its gaps are usually too narrow, and its spin splittings have had only one test against measurement (Sakano et al., arXiv:1205.3005)."}, "notes": ["The bands, and so the gap, were made self-consistent with spin–orbit coupling, with no atom moved.", "The crystal has an inversion, which with time reversal keeps every level twofold, so no band's spins are split.", "Coordinates of k are in the reciprocal axes of the conventional cell.", "The remaining notes are on the crystal's structure and ground state.", "In a crystal of molecules, the gap in r²SCAN+rVV10 was typically 35 to 45% narrower than by G₀W₀ in our tests."], "structure": {"cell": {"a": 6.339, "b": 8.765, "c": 12.04, "alpha": 76.66, "beta": 86.94, "gamma": 77.48}, "sites": [["Zr", "2i", 0.1299, 0.3853, 0.1509], ["H", "2i", 0.0854, 0.4059, 0.5859], ["H", "2i", 0.1152, 0.1075, 0.6149], ["H", "2i", 0.2826, 0.404, 0.4773], ["H", "2i", 0.3078, 0.1037, 0.5044], ["H", "2i", 0.2877, 0.9147, 0.3588], ["H", "2i", 0.316, 0.4854, 0.5953], ["H", "2i", 0.309, 0.7046, 0.3807], ["H", "2i", 0.3696, 0.9745, 0.6405], ["H", "2i", 0.3606, 0.7882, 0.4944], ["H", "2i", 0.435, 0.0787, 0.8036], ["H", "2i", 0.4727, 0.2797, 0.7853], ["C", "2i", 0.1542, 0.2593, 0.8059], ["C", "2i", 0.2591, 0.3898, 0.5693], ["C", "2i", 0.2877, 0.0946, 0.5962], ["C", "2i", 0.3728, 0.2041, 0.7631], ["C", "2i", 0.3812, 0.2239, 0.6297], ["C", "2i", 0.3791, 0.7973, 0.4025], ["O", "2i", 0.0802, 0.3986, 0.8093], ["Cl", "2i", 0.0074, 0.8809, 0.1529], ["Cl", "2i", 0.0158, 0.7742, 0.691], ["Cl", "2i", 0.2008, 0.5993, 0.9715], ["Cl", "2i", 0.3386, 0.1793, 0.0673], ["Cl", "2i", 0.4116, 0.4351, 0.2503]], "relaxed_in": "r²SCAN+rVV10", "starting_structure": "a measured one from the Crystallography Open Database"}, "values": {"r²SCAN_gap_without_the_coupling_eV": 3.79, "r²SCAN_gap_with_the_coupling_eV": 3.79, "valence_top_at": "zone-boundary point k = (0.5, 0.5, 0.5)", "conduction_bottom_at": "near k = (−0.37, 0.17, 0.5)", "valence_spin_splitting_meV": 0, "valence_spin_splitting_coefficient_α_eV_Å": 0, "conduction_spin_splitting_meV": 0, "conduction_spin_splitting_coefficient_α_eV_Å": 0}, "ground_state": {"method": "r²SCAN+rVV10", "program": "dft", "energy_above_hull_meV_per_atom": 69, "magnetic_order": "none"}, "notes_on_the_results": {"notes": ["Without the coupling, neither edge is a threefold level that lies clear of the other bands, so no split-off energy is given."]}, "run_times": {"this_property": ["r²SCAN single point, 2 runs (48 atoms): 5 s (18 k-points) and 27 s (72 k-points) on 16 vCPUs.", "r²SCAN single point with band energies, 3 runs (48 atoms, 18 k-points): from 11 s (bands at 53 k-points) to 21 s (bands at 111 k-points) on 16 vCPUs, summing to 48 s.", "r²SCAN+SOC single point with band energies (48 atoms, 18 k-points, with a search for the band edges over many further k-points): 30 s on 16 vCPUs (Intel Xeon).", "Together these used 29 vCPU-minutes."]}}